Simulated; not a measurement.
{"formula": "Nb2MoSe4S2", "space_group": "R3m", "property": "electric field gradients and quadrupole couplings", "method": {"name": "r²SCAN+rVV10", "program": "dft", "known_error": "In our tests on 74 crystals, none a known magnet or with a U, 83 quadrupole couplings lay typically 10% from the measured ones, but small ones can be far off, and in four salts with nearly degenerate d orbitals Fe's Mössbauer splittings were mostly 1.6 to 3 times too large."}, "notes": ["The gradients are for atoms at rest. Vzz is the tensor's principal value of largest size. A coupling is the size of eQVzz/h, for the isotope's tabulated quadrupole moment Q (Stone, IAEA, INDC(NDS)-0833, 2021). A site's number counts its element's sites in the structure's order."], "caution": "The crystal's structure or ground state is in some doubt; see the notes after the results.", "structure": {"cell": {"a": 3.364, "c": 57.467}, "sites": [["Nb", "3a", 0, 0, 0], ["Nb", "3a", 0, 0, 0.2187], ["Mo", "3a", 0, 0, 0.4433], ["Se", "3a", 0, 0, 0.3037], ["Se", "3a", 0, 0, 0.363], ["Se", "3a", 0, 0, 0.8557], ["Se", "3a", 0, 0, 0.915], ["S", "3a", 0, 0, 0.0839], ["S", "3a", 0, 0, 0.1361]], "relaxed_in": "r²SCAN+rVV10", "starting_structure": "a calculated one from the Alexandria database"}, "values": {"sites": {"Nb1": {"Vzz_1e21_V_per_m2": -7.63, "asymmetry": 0.01, "Vzz_axis": "along c", "isotope": "93Nb", "quadrupole_coupling_size_MHz": 59.0, "highest_NQR_line_MHz": 9.84}, "Nb2": {"Vzz_1e21_V_per_m2": -7.54, "asymmetry": 0.12, "Vzz_axis": "along c", "isotope": "93Nb", "quadrupole_coupling_size_MHz": 58.3, "highest_NQR_line_MHz": 9.71}, "Mo": {"Vzz_1e21_V_per_m2": -9.24, "asymmetry": 0.01, "isotope": "95Mo", "quadrupole_coupling_size_MHz": 4.92, "highest_NQR_line_MHz": 1.47}, "Se1": {"Vzz_1e21_V_per_m2": -5.38, "asymmetry": 0.04}, "Se2": {"Vzz_1e21_V_per_m2": -5.51, "asymmetry": 0.04}, "Se3": {"Vzz_1e21_V_per_m2": -5.09, "asymmetry": 0.04}, "Se4": {"Vzz_1e21_V_per_m2": -5.4, "asymmetry": 0.04}, "S1": {"Vzz_1e21_V_per_m2": -6.23, "asymmetry": 0.0, "isotope": "33S", "quadrupole_coupling_size_MHz": 10.5, "highest_NQR_line_MHz": 5.23}, "S2": {"Vzz_1e21_V_per_m2": -6.22, "asymmetry": 0.0, "isotope": "33S", "quadrupole_coupling_size_MHz": 10.4, "highest_NQR_line_MHz": 5.22}}}, "ground_state": {"method": "r²SCAN+rVV10", "program": "dft", "energy_above_hull_meV_per_atom": 53, "magnetic_order": "antiferromagnetic"}, "notes_on_the_results": {"notes": ["By Löwdin's projections, Nb1's d orbitals hold 4.13 electrons, and dxy + dx²−y² − (dxz + dyz)/2 − dz² is −0.03, with z along the axis of Vzz; Nb2's d orbitals hold 4.13 electrons, and dxy + dx²−y² − (dxz + dyz)/2 − dz² is −0.03, with z along the axis of Vzz. These counts move charge from anions to cations, so they compare only between sites with like neighbours, and to about 0.03 electron. A positive imbalance makes Vzz more positive, but uneven p orbitals, which aren't counted, often outweigh it.", "At Mo, Se1, Se2, Se3, Se4, S1 and S2, a coarser mesh of k-points may change the gradient by up to a quarter, or by 0.04 × 10²¹ V/m² where it is small.", "The gradients are those of the magnetic state, whose order, uneven filling of the orbitals or slight distortion can give a site a gradient or an asymmetry that the structure's symmetry forbids. Where it makes a site's atoms differ, the largest is given. Vzz runs from −5.38 to −4.81 at Se1, from −5.51 to −5.03 at Se2, from −5.09 to −4.60 at Se3 and from −5.40 to −4.84 at Se4. An NQR line leaves out the hyperfine field of that order, which would split it.", "The remaining notes are on the crystal's structure and ground state.", "The crystal's relaxation began in space group P3m1 with 9 atoms in the primitive cell, and didn't keep that symmetry.", "DFT often gives a metal weak moments that the real one lacks, so this one's may not be real.", "The ground state's bands, in r²SCAN+rVV10, touch or overlap only slightly, and that functional can close a real gap."]}, "run_times": {"this_property": ["r²SCAN+rVV10 single point with electric field gradients, 2 runs (36 atoms, spin-polarised): 3.2 min (80 k-points) and 5.7 min (160 k-points) on 16 vCPUs (AMD EPYC).", "r²SCAN+rVV10 single point (36 atoms, 160 k-points, spin-polarised): 5.7 min on 16 vCPUs (AMD EPYC).", "Together these used 3.9 vCPU-hours."]}}